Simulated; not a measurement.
{"layers_of": "Me-amd", "formula": "C4H9N2", "series": "Only the coverage changes.", "abbreviations": {"Me-amd": "N,N'-dimethylacetamidinate, C4H9N2"}, "face": "Cu(111)", "about": "Part of a network of reactions for the thermal atomic layer deposition of Cu on itself. The slab was cut from the crystal at rev-vdW-DF2's lattice (a = 3.608 Å), and is 6.2 Å thick, with its lowest 50% of atoms held. In rev-vdW-DF2's tests of this slab with Cl, CO and an adatom, a finer k-mesh than the energies' moved an energy of adsorption by up to 0.02 eV (1.4%), a wider cell (where the site was the same) by 0.03 eV (2.2%), and more held layers by 0.04 eV (3.0%), where the percentages are of those energies' mean size.", "method": "Plane-wave PAW DFT in our DFT code. rev-vdW-DF2 made the structures and vibrations, from starts that learned potentials proposed, and r²SCAN+rVV10, optB88-vdW and RPBE are single points on those structures. optB88-vdW is close kin to rev-vdW-DF2, so their agreement shows little. RPBE has no dispersion, so it binds large fragments too weakly, to the slab and to each other. A star marks what is adsorbed. Energies are electronic, with no zero-point energy unless they say so. PET-MAD ran with D3 dispersion. The slab is Cu100, with its lowest 50 atoms held, in a cell of 1.41 nm² by 25 Å, with a dipole correction. Its k-mesh is 2×2 shifted for structures and 3×3 shifted for energies, which are extrapolated from a Gaussian smearing of 0.2 eV. Each energy had a search for lower electronic states. rev-vdW-DF2's also tested for a magnet, and the other methods have spin only where it found one. Each layer is the lowest that was found with every copy whole and touching the slab, and with no atom of the slab over about 1.8 Å from its site. It has to repeat with the cell, so an order that doesn't fit is missed. Copies may not come within bonding distance, of about 1.25 single bonds, except by metal, Si or B atoms, or as bare P. Nothing here tests a layer against breaking up, or against a compound of the film. The cell holds only a few copies, and some counts can't pack evenly in it. So where the binding jumps, and by how much, depends on the cell as well as on the ligand. ", "known_errors": ["Against 9 binding energies of H, O and small molecules on Ru, Rh and Ir, derived from measurements, the mean absolute error was 0.33 eV (29% of the mean size) in rev-vdW-DF2, 0.49 (43%) in r²SCAN+rVV10, 0.33 (29%) in optB88-vdW and 0.29 (25%) in RPBE. In rev-vdW-DF2, all of them were too strong. RPBE's error is mostly that of NH₃ and two alkanes, which it binds too weakly or not at all. In rev-vdW-DF2, 7 differences between them of over 0.2 eV (0.61 on average) were 25% off, and 100% had the right sign. So rev-vdW-DF2 missed our pass mark (0.2 eV and 25%, with differences under 50% off and 85% right in sign). Trends between faces are barely tested. No measured case had a halogen, a precursor or a large ligand, or was on Mo or a compound.", "Against the 7 densest layers seen in vacuum on Ru and Rh, the mean absolute error was 0.10 of a layer (17% of the mean size) in rev-vdW-DF2, 0.14 (23%) in r²SCAN+rVV10, 0.10 (17%) in optB88-vdW and 0.08 (14%) in RPBE. Ours end where one more molecule binds by under 30 kT, partly at assumed temperatures, and Cl's and Br's were 56% and 31% too dense in rev-vdW-DF2, though slow sticking may limit the measured ones. Against 2 measured falls of binding with coverage on Ru, the mean absolute error was 0.18 eV (41% of the mean size) in rev-vdW-DF2, 0.15 (34%) in r²SCAN+rVV10, 0.18 (40%) in optB88-vdW and 0.07 (16%) in RPBE. So rev-vdW-DF2 met our pass mark (20% in the layers, and 0.2 eV and 50% in the falls). No measured case was of a large ligand, or on Mo or a compound.", "For 42 random fragments and faces, a search twice as long from another seed differed by 0.010 eV a copy on average over 216 counts (4% of their mean change with coverage), and 0.24 at worst, where no atom of the slab had moved by over 0.8 Å. Where one had, it was 0.037 eV a copy on average over 69 counts (11% of their mean change with coverage), and 0.23 at worst.", "In 54 random cases with no spin in the narrower cells, VASP's r²SCAN+rVV10 gave the changes in a copy's mean energy with coverage within 0.011 eV of this program's on average (2.4% of their mean size), and 0.05 eV at worst."], "search": "At each count the learned potential PET-MAD began 80 to 112 relaxations, of ordered and random arrangements and of changes to the lowest. Another learned potential also ranked the lowest, with short anneals. DFT relaxed up to 4 of each count, and a lower one may exist.", "reaction": "4 CH4(g) + 2 NH3(g) → Me-amd* + 6.5 H2(g)", "how_to_read": "A further copy's energy is the mean for those added since the row before. Structures have z from the clean slab's highest atom, and leave out H. Distances between copies leave out H.", "clean_face_in_rev-vdW-DF2": {"sides_Å": [[12.76, 0.0], [-6.38, 11.05]], "repeats_of_its_smallest_cell": 25, "work_function_eV": 5.04, "highest_atoms_Å": "Cu 0.00 1.47 -2.06; Cu -1.28 3.68 -2.06; Cu -2.55 5.89 -2.06; Cu -3.83 8.10 -2.06; Cu -5.10 10.31 -2.06; Cu 2.55 1.47 -2.06; Cu 1.27 3.68 -2.06; Cu 0.00 5.89 -2.06; Cu -1.28 8.10 -2.06; Cu -2.55 10.31 -2.06; Cu 5.10 1.47 -2.06; Cu 3.83 3.68 -2.06; Cu 2.55 5.89 -2.06; Cu 1.27 8.10 -2.06; Cu 0.00 10.31 -2.06; Cu 7.65 1.47 -2.06; Cu 6.38 3.68 -2.06; Cu 5.10 5.89 -2.06; Cu 3.83 8.10 -2.06; Cu 2.55 10.31 -2.06; Cu 10.20 1.47 -2.06; Cu 8.93 3.68 -2.06; Cu 7.65 5.89 -2.06; Cu 6.38 8.10 -2.06; Cu 5.10 10.31 -2.06; Cu 1.27 0.74 0.00; Cu 0.00 2.95 0.00; Cu -1.28 5.16 0.00; Cu -2.55 7.37 0.00; Cu -3.83 9.57 0.00; Cu 3.82 0.74 0.00; Cu 2.55 2.95 0.00; Cu 1.27 5.16 0.00; Cu 0.00 7.37 0.00; Cu -1.28 9.57 0.00; Cu 6.37 0.74 0.00; Cu 5.10 2.95 0.00; Cu 3.82 5.16 0.00; Cu 2.55 7.37 0.00; Cu 1.27 9.57 0.00; Cu 8.93 0.74 0.00; Cu 7.65 2.95 0.00; Cu 6.37 5.16 0.00; Cu 5.10 7.37 0.00; Cu 3.82 9.57 0.00; Cu 11.48 0.74 0.00; Cu 10.20 2.95 0.00; Cu 8.93 5.16 0.00; Cu 7.65 7.37 0.00; Cu 6.37 9.57 0.00"}, "layers": [{"copies": 1, "per_nm²": 0.7, "each_further_copy_eV": {"rev-vdW-DF2": 3.74, "r²SCAN+rVV10": 4.02, "optB88-vdW": 3.59, "RPBE": 5.73, "range": "2.14 eV, 50% of their mean size (0.43 eV without RPBE)", "signs": "agree"}, "in_rev-vdW-DF2": {"copies_by_their_bonds": {"N to 1 Cu (×2)": 1}, "bonds_to_the_slab_Å": {"N–Cu": "1.96"}, "mean_bader_charge_e": -0.42, "work_function_eV": 4.21, "largest_move_of_a_slab_atom_Å": 0.13, "structure_Å": "C -0.69 6.12 2.86; N -1.32 5.04 2.08; C -1.85 4.01 2.74; C -1.73 3.95 4.25; N -2.48 3.04 2.08; C -3.11 1.97 2.85"}}, {"copies": 2, "per_nm²": 1.4, "each_further_copy_eV": {"rev-vdW-DF2": 3.77, "r²SCAN+rVV10": 4.04, "optB88-vdW": 3.59, "RPBE": 6.02, "range": "2.43 eV, 56% of their mean size (0.45 eV without RPBE)", "signs": "agree"}, "mean_of_all_copies_eV": {"rev-vdW-DF2": 3.76, "r²SCAN+rVV10": 4.03, "optB88-vdW": 3.59, "RPBE": 5.88}, "in_rev-vdW-DF2": {"copies_by_their_bonds": {"N to 1 Cu (×2)": 1, "N to 1 Cu; N to 2 Cu": 1}, "bonds_to_the_slab_Å": {"N–Cu": "1.97 to 2.22"}, "to_the_nearest_other_copy_Å": "3.51", "mean_bader_charge_e": -0.47, "work_function_eV": 3.61, "largest_move_of_a_slab_atom_Å": 0.16, "structure_Å": "C 0.65 8.64 2.87; N 1.31 9.69 2.10; C 1.97 10.64 2.76; C 2.12 10.57 4.26; N 2.52 11.67 2.10; C 3.23 12.69 2.87; C 5.94 3.26 2.64; N 6.99 3.95 1.89; C 7.86 4.68 2.63; C 7.59 4.87 4.10; N 8.90 5.23 2.05; C 9.88 5.97 2.85"}}, {"copies": 3, "per_nm²": 2.1, "each_further_copy_eV": {"rev-vdW-DF2": 3.7, "r²SCAN+rVV10": 4.05, "optB88-vdW": 3.44, "RPBE": 5.93, "range": "2.49 eV, 58% of their mean size (0.61 eV without RPBE)", "signs": "agree"}, "mean_of_all_copies_eV": {"rev-vdW-DF2": 3.74, "r²SCAN+rVV10": 4.04, "optB88-vdW": 3.54, "RPBE": 5.9}, "in_rev-vdW-DF2": {"copies_by_their_bonds": {"N to 1 Cu (×2)": 3}, "bonds_to_the_slab_Å": {"N–Cu": "1.97 to 1.98"}, "to_the_nearest_other_copy_Å": "3.28 to 4.01", "mean_bader_charge_e": -0.49, "work_function_eV": 3.35, "largest_move_of_a_slab_atom_Å": 0.16, "structure_Å": "C 0.68 8.60 2.87; N 1.38 9.62 2.11; C 2.15 10.49 2.75; C 2.36 10.35 4.25; N 2.73 11.51 2.10; C 3.54 12.45 2.86; C 6.50 2.40 2.82; N 7.36 3.32 2.07; C 7.91 4.34 2.72; C 7.58 4.58 4.18; N 8.75 5.17 2.09; C 9.43 6.20 2.87; C 2.96 4.37 2.88; N 3.74 5.34 2.12; C 4.29 6.37 2.77; C 4.05 6.51 4.26; N 5.02 7.28 2.12; C 5.69 8.32 2.88"}}, {"copies": 4, "per_nm²": 2.8, "each_further_copy_eV": {"rev-vdW-DF2": 3.82, "r²SCAN+rVV10": 4.12, "optB88-vdW": 3.58, "RPBE": 6.36, "range": "2.78 eV, 62% of their mean size (0.54 eV without RPBE)", "signs": "agree"}, "mean_of_all_copies_eV": {"rev-vdW-DF2": 3.76, "r²SCAN+rVV10": 4.06, "optB88-vdW": 3.55, "RPBE": 6.01}, "in_rev-vdW-DF2": {"copies_by_their_bonds": {"N to 1 Cu (×2)": 3, "N to 1 Cu; N to 2 Cu": 1}, "bonds_to_the_slab_Å": {"N–Cu": "1.97 to 2.22"}, "to_the_nearest_other_copy_Å": "3.29 to 3.43", "mean_bader_charge_e": -0.51, "work_function_eV": 3.02, "largest_move_of_a_slab_atom_Å": 0.18, "structure_Å": "C 6.00 3.22 2.65; N 7.01 3.97 1.90; C 7.88 4.70 2.65; C 7.76 4.81 4.15; N 8.87 5.34 2.05; C 9.78 6.14 2.85; C 2.74 4.48 2.85; N 3.60 5.40 2.11; C 4.22 6.38 2.78; C 4.05 6.51 4.28; N 5.01 7.24 2.13; C 5.73 8.25 2.90; C 3.00 12.75 2.95; N 2.47 11.66 2.15; C 2.01 10.58 2.80; C 2.04 10.57 4.31; N 1.52 9.54 2.12; C 1.07 8.36 2.85; C 4.82 0.00 2.87; N 3.65 0.45 2.12; C 2.49 0.57 2.78; C 2.48 0.36 4.28; N 1.37 0.86 2.12; C 0.16 1.15 2.88"}}, {"copies": 5, "per_nm²": 3.5, "each_further_copy_eV": {"rev-vdW-DF2": 4.46, "r²SCAN+rVV10": 4.7, "optB88-vdW": 4.19, "RPBE": 7.78, "range": "3.59 eV, 68% of their mean size (0.51 eV without RPBE)", "signs": "agree"}, "mean_of_all_copies_eV": {"rev-vdW-DF2": 3.9, "r²SCAN+rVV10": 4.19, "optB88-vdW": 3.68, "RPBE": 6.37}, "in_rev-vdW-DF2": {"copies_by_their_bonds": {"N to 1 Cu (×2)": 5}, "bonds_to_the_slab_Å": {"N–Cu": "1.97 to 2.02"}, "to_the_nearest_other_copy_Å": "3.10 to 3.16", "mean_bader_charge_e": -0.51, "work_function_eV": 2.92, "largest_move_of_a_slab_atom_Å": 0.2, "structure_Å": "C 0.56 10.49 2.96; N 1.22 9.45 2.18; C 1.84 8.46 2.84; C 1.85 8.42 4.36; N 2.46 7.49 2.18; C 3.14 6.46 2.97; C -7.37 9.56 3.05; N -6.23 9.73 2.17; C -5.06 10.04 2.73; C -5.01 10.41 4.20; N -3.94 10.03 2.02; C -2.67 10.20 2.69; C 0.77 3.78 2.90; N -0.09 2.93 2.09; C -1.04 2.22 2.70; C -1.16 2.36 4.21; N -1.82 1.41 1.98; C -3.02 0.80 2.53; C -1.28 7.04 2.84; N -2.52 7.07 2.08; C -3.67 6.93 2.75; C -3.59 6.84 4.27; N -4.84 6.89 2.10; C -6.07 6.62 2.82; C 3.95 2.73 2.90; N 5.18 2.83 2.13; C 6.31 3.08 2.79; C 6.25 3.14 4.31; N 7.45 3.26 2.13; C 8.62 3.69 2.90"}}, {"copies": 6, "per_nm²": 4.3, "each_further_copy_eV": {"rev-vdW-DF2": 6.59, "r²SCAN+rVV10": 6.54, "optB88-vdW": 6.53, "RPBE": 11.26, "range": "4.73 eV, 61% of their mean size (0.06 eV without RPBE)", "signs": "agree"}, "mean_of_all_copies_eV": {"rev-vdW-DF2": 4.35, "r²SCAN+rVV10": 4.58, "optB88-vdW": 4.15, "RPBE": 7.18}, "in_rev-vdW-DF2": {"copies_by_their_bonds": {"N to 1 Cu (×2)": 3, "N to 1 Cu; N to 2 Cu": 3}, "bonds_to_the_slab_Å": {"N–Cu": "1.99 to 2.33"}, "to_the_nearest_other_copy_Å": "2.84 to 2.92", "mean_bader_charge_e": -0.53, "work_function_eV": 2.58, "largest_move_of_a_slab_atom_Å": 0.2, "structure_Å": "C 7.17 8.90 2.98; N 6.26 9.62 2.12; C 5.29 10.29 2.71; C 5.24 10.33 4.23; N 4.42 10.97 1.95; C 3.33 11.62 2.64; C 3.00 3.81 2.56; N 4.19 4.26 1.89; C 5.17 4.72 2.69; C 5.03 4.73 4.20; N 6.25 5.22 2.13; C 7.25 5.73 3.03; C 0.49 6.55 2.55; N 0.28 5.29 1.88; C 0.19 4.22 2.69; C 0.27 4.34 4.20; N 0.08 3.02 2.14; C 0.02 1.91 3.05; C 2.81 0.38 2.95; N 3.88 0.81 2.10; C 4.95 1.33 2.69; C 5.00 1.35 4.21; N 5.97 1.75 1.94; C 7.08 2.35 2.63; C -2.38 8.43 2.95; N -2.55 7.28 2.10; C -2.64 6.10 2.70; C -2.65 6.05 4.21; N -2.79 5.00 1.94; C -2.82 3.74 2.64; C 4.11 7.35 2.56; N 3.13 8.16 1.89; C 2.24 8.77 2.70; C 2.30 8.64 4.21; N 1.27 9.47 2.15; C 0.33 10.08 3.05"}}], "denser_layers": "With 7 copies DFT's relaxations left no such layer: one of the slab's atoms left its site (1 start). So the last row is where the search ended, and a real layer may saturate before or after it.", "whether_the_methods_agree_on_further_copies": {"margin_eV": 0.05, "on_each_member's_sign": {"agree": 6, "disagree": 0}, "on_each_pair's_order": {"agree": 10, "disagree": 1, "too_close_to_tell": 4}}, "run_times": ["a search for a fragment's layers with the learned potential PET-MAD (205 atoms): 4,994 s on 16 vCPUs (AMD EPYC).", "anneals by molecular dynamics, and relaxations with a learned potential, and not DFT, 7 runs (115 to 205 atoms): 116 to 154 s each on one shared H100.", "relaxations with a learned potential, and not DFT, 7 runs (115 to 205 atoms): 2 to 7 s each on one shared H100.", "rev-vdW-DF2 relaxation of a slab in our DFT code, 26 runs (100 to 205 atoms): 52 to 2,251 s each on 16 vCPUs (AMD EPYC, Intel Xeon).", "rev-vdW-DF2 single point on a slab in our DFT code, with a search for lower electronic states, 5 runs (100 to 145 atoms): 39 to 908 s each on 16 vCPUs (AMD EPYC, Intel Xeon).", "r²SCAN+rVV10 single point on a slab in our DFT code, with a search for lower electronic states, 7 runs (100 to 190 atoms): 264 to 726 s each on 16 vCPUs (AMD EPYC, Intel Xeon).", "optB88-vdW single point on a slab in our DFT code, with a search for lower electronic states, 7 runs (100 to 190 atoms): 113 to 270 s each on 16 vCPUs (AMD EPYC, Intel Xeon).", "RPBE single point on a slab in our DFT code, with a search for lower electronic states, 7 runs (100 to 190 atoms): 77 to 159 s each on 16 vCPUs (AMD EPYC, Intel Xeon).", "a run of our DFT code that needed more memory, 3 runs (160 to 190 atoms): 733 to 1,044 s each on 16 vCPUs (AMD EPYC, Intel Xeon).", "rev-vdW-DF2 single point on a slab in our DFT code, with a search for lower electronic states, 3 runs (160 to 190 atoms): 423 to 850 s each on 32 vCPUs (Intel Xeon)."]}